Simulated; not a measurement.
{"formula": "VBr2Cl", "space_group": "Cmcm", "property": "relaxed structure and formation energy", "method": {"name": "r²SCAN+U+rVV10 (U = 1 eV on V)", "program": "dft", "known_error": "On oxides and halides with a U in our tests, it missed measured formation enthalpies by 0.03 eV per atom and volumes by 2% on average. Its competing phases and elements may have used any of our builds. Put on one zero, their energies agreed within 0.13 meV per atom in nine of ten, but about one magnetic run in fifty ended in another state."}, "notes": ["A learned potential took the relaxation's first steps, and DFT finished it. No distortion of lower symmetry was looked for, except any that an order of spins or orbitals brings, so the crystal may be unstable against one.", "The hull is built from a list of measured and predicted phases of these elements, in the same method. Most of those were relaxed by a learned potential and then loosely by DFT, which in a few left the potential's cell as it was.", "The energies of the metals with a U, and of O₂, F₂ and Cl₂, each have a shift that is fitted to measured formation enthalpies.", "The formation energy is relative to V's fitted energy, solid Br₂ and Cl₂'s fitted energy.", "Our list of phases has no other structure of this formula, so none was compared.", "Its gap is called direct or indirect in the zone of the magnetic cell, which is twice as large as the crystal's primitive cell and folds its bands.", "In our tests on five chlorides and bromides, the gap in r²SCAN with a U was up to 1.5 eV too narrow.", "r²SCAN+U+rVV10 can choose the wrong magnetic order, or give one to a crystal that really has none."], "caution": "Some of these results are doubtful; see the notes after them.", "values": {"formation_energy_eV_per_atom": -1.159, "energy_above_hull_meV_per_atom": 39, "band_gap_eV": 1.34, "gap_is_direct": false, "least_direct_gap_eV": 1.36, "density_g_per_cm3": 3.8, "volume_Å3_per_atom": 26.93, "magnetic_order": "antiferromagnetic", "kind_of_order_is_decided_in_this_method": true, "net_moment_μB_per_formula_unit": 0.0, "dimensions_of_bonding": 1, "is_polar": false, "nearest_neighbours_Å": {"V–Cl": 2.4, "V–Br": 2.54}, "neighbours": {"V": "2 Cl at 2.40 Å, 4 Br at 2.54 Å and 2 V at 3.05 Å [VCl₂Br₄ octahedron, angles 86 to 94°]", "Br": "2 V at 2.54 Å (74° apart)", "Cl": "2 V at 2.40 Å (79° apart)"}, "lowest_mixture_of_other_formulas": [{"formula": "VBr3", "space_group": "P-1", "share_of_atoms": 0.667, "formation_energy_eV_per_atom": -1.048, "structure_is_by_analogy": true}, {"formula": "VCl3", "space_group": "P-1", "share_of_atoms": 0.333, "formation_energy_eV_per_atom": -1.498, "structure_is_from": "the Materials Project"}], "energy_above_that_mixture_meV_per_atom": 39}, "structure": {"cell": {"a": 11.293, "b": 6.262, "c": 6.092}, "sites": [["V", "4a", 0, 0, 0], ["Br", "8g", 0.1546, 0.1643, 0.25], ["Cl", "4c", 0, 0.7047, 0.25]], "relaxed_in": "r²SCAN+U+rVV10 (U = 1 eV on V)", "before_relaxation": {"source": "a calculated one from the Open Quantum Materials Database", "space_group": "Cmcm", "cell": {"a": 11.796, "b": 6.642, "c": 6.074}, "sites": [["V", "4a", 0, 0, 0], ["Br", "8g", 0.147, 0.1565, 0.25], ["Cl", "4c", 0, 0.7257, 0.25]]}}, "notes_on_the_results": {"notes": ["Through its 4 Br and 2 Cl, V shares faces with 2 V.", "The strongest bonds, judged by their lengths, form chains, and the shortest contact between those is Br–Br at 3.80 Å.", "Occupations of the d shells' natural orbitals, out of 1 for each spin, with U = 1 eV on V: V, majority 0.99, 0.97, 0.34, 0.29, 0.13 and minority 0.26, 0.24, 0.10, 0.08, 0.07.", "The electrons with a U may settle in several states, and this is the lowest that a search found in this cell."]}, "run_times": {"relaxation_and_ground_state": ["The learned potential PET-OMat, first guess at the structure, which DFT may not use (8 atoms): 12 s on 4 vCPUs (AMD EPYC).", "r²SCAN+U+rVV10 single point (8 atoms, 32 k-points, spin-polarised): 43 s on 4 vCPUs (Intel Xeon).", "r²SCAN+U+rVV10 search for the lowest filling of the orbitals, 2 runs (spin-polarised, light settings): 43 s (16 atoms, 8 k-points) and 3.6 min (8 atoms, 3×3×3 k-mesh) on 4 vCPUs (Intel Xeon).", "r²SCAN+U+rVV10 single point, 9 runs: from 13 s (8 atoms, 32 k-points, spin-polarised) to 28 s (8 atoms, 96 k-points, spin-polarised, light settings) on 4 vCPUs (Intel Xeon), summing to 3.2 min.", "r²SCAN+U+rVV10 single point, 11 runs (spin-polarised): from 8 s (16 atoms, 72 k-points, light settings) to 42 s (32 atoms, 48 k-points, light settings) on 16 vCPUs (Intel Xeon), summing to 3.3 min.", "r²SCAN+U+rVV10 relaxation, 5 runs (spin-polarised): from 9 s (8 atoms, 96 k-points, 2 steps) to 21 s (16 atoms, 24 k-points, 7 steps) on 16 vCPUs (Intel Xeon), summing to 82 s.", "r²SCAN+U+rVV10 single point with band energies, 3 runs (16 atoms, 90 k-points, spin-polarised): from 12 s (bands at 15 k-points) to 27 s (bands at 55 k-points) on 16 vCPUs (Intel Xeon), summing to 54 s.", "Together these used 2.0 vCPU-hours."]}}